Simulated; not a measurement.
{"formula": "UH2Br2", "space_group": "C2/m", "property": "band gap", "method": {"name": "HSE06, without phonons or spin–orbit coupling", "program": "dft", "known_error": "We have no test on such magnets, and in our tests on four magnetic dioxides of actinides HSE06 missed the measured gap by 0.3 eV on average."}, "notes": ["The least direct gap is taken within one spin.", "HSE06's band edges were sought on its k-mesh, at points where the ground state's bands lie at or near their edges, and where its own levels pointed to a narrower gap. So a place that symmetry doesn't fix is usually taken from those bands, and is only rough.", "Spin–orbit coupling, which is left out, splits a partly filled f shell, and may change this gap markedly.", "Coordinates of k are in the reciprocal axes of the conventional cell.", "The remaining notes are on the crystal's structure and ground state.", "A partly filled 5f shell has several states in r²SCAN, and a calculation can end in one that is up to 0.1 eV per atom above the lowest, with another gap and another ranking of the magnetic orders. An order of the 5f electrons can distort a crystal far more here than it really does: in our tests it strained a cubic one by 3.5%.", "The ground state's moments on uranium are the spins alone, without the orbital moments that spin–orbit coupling brings. The real moments on uranium, and their order, may be quite different, or they may vanish.", "r²SCAN puts the filled 5f levels of uranium too high and the empty ones too low, so the real gap may be much wider than r²SCAN's, as it was by 1.5 to 2 eV in our tests of three dioxides.", "r²SCAN+rVV10 can choose the wrong magnetic order, or give one to a crystal that really has none."], "caution": "Some of these results are doubtful; see the notes after them.", "structure": {"cell": {"a": 6.469, "b": 3.699, "c": 7.838, "beta": 106.85}, "sites": [["U", "2a", 0, 0, 0], ["H", "4i", 0.3524, 0, 0.0577], ["Br", "4i", 0.2391, 0, 0.7121]], "relaxed_in": "r²SCAN+rVV10", "starting_structure": "a calculated one from the Alexandria database"}, "values": {"band_gap_eV": 2.61, "gap_type": "indirect", "valence_top_at": "Γ", "conduction_bottom_at": "near k = (0.2, 0.2, 0.2)", "least_direct_gap_eV": 2.71, "least_direct_gap_at": "near k = (0.1, 0.1, −0.4)", "band_gap_with_spin_orbit_eV": null}, "ground_state": {"method": "r²SCAN+rVV10", "program": "dft", "energy_above_hull_meV_per_atom": 43, "band_gap_eV": 0.58, "band_gap_with_spin_orbit_eV": 0.42, "magnetic_order": "ferromagnetic", "kind_of_order_is_decided_in_this_method": false}, "notes_on_the_results": {"notes": ["Both edges belong to the majority spin.", "HSE06's state is the lower of two that were found with the d or f orbitals filled differently, by 4 meV per atom.", "HSE06 with spin–orbit coupling isn't set up here for magnets. The change that the coupling makes in r²SCAN+rVV10 would leave a gap of 2.45 eV, but what it does to this partly filled shell there needn't hold in HSE06.", "The remaining notes are on the crystal's structure and ground state.", "The crystal's relaxation began in space group R-3m with 5 atoms in the primitive cell, and didn't keep that symmetry."]}, "run_times": {"this_property": ["HSE06 single point with band energies, 2 runs (5 atoms, 100 k-points, bands at 7 k-points, spin-polarised): 1.9 to 2.1 min each on 16 vCPUs (AMD EPYC).", "PBEsol+U single point, 2 runs (5 atoms, 30 k-points, spin-polarised): 5 to 12 s each on 4 vCPUs (Intel Xeon).", "PBEsol+U search for the lowest filling of the orbitals (5 atoms, 30 k-points, spin-polarised, light settings): 19 s on 4 vCPUs (Intel Xeon 6975P-C).", "Together these used 67 vCPU-minutes."]}}